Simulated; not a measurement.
{"formula": "Na2SrMnV2O8", "space_group": "P2_1/c", "property": "refractive index and optical absorption", "method": {"name": "r²SCAN+U by independent particles, moved to HSE06's gap, without excitons, local fields, phonons or spin–orbit coupling", "program": "dft", "known_error": "We have no test on magnets, and in our tests on 54 other crystals with direct gaps over 1.2 eV, it missed the refractive index measured below the gap by 3% on average."}, "notes": ["In a magnet one shift for all transitions is crude, and those within an ion's own shell, which colour many such crystals, are missing.", "The onsets share the error of HSE06's gap. In our tests on 44 magnetic insulators of 3d metals, HSE06 missed the measured gap, mostly an edge of absorption, by 0.7 eV on average, and was usually too wide.", "Coordinates of k are in the reciprocal axes of the conventional cell.", "The remaining notes are on the crystal's structure and ground state.", "In our tests on oxides of divalent Mn or Ni, the gap in r²SCAN with a U was mostly too narrow, by up to 1.8 eV.", "r²SCAN+U can choose the wrong magnetic order, or give one to a crystal that really has none."], "caution": "The crystal's structure or ground state is in some doubt; see the notes after the results.", "structure": {"cell": {"a": 13.763, "b": 5.542, "c": 9.631, "beta": 90.06}, "sites": [["Na", "4e", 0.084, 0.0308, 0.3182], ["Na", "4e", 0.415, 0.5282, 0.1489], ["Sr", "4e", 0.2493, 0.567, 0.4582], ["Mn", "2a", 0, 0, 0], ["Mn", "2b", 0.5, 0, 0], ["V", "4e", 0.1363, 0.0215, 0.6467], ["V", "4e", 0.3632, 0.0387, 0.3159], ["O", "4e", 0.0733, 0.0155, 0.8011], ["O", "4e", 0.0852, 0.6853, 0.0352], ["O", "4e", 0.1244, 0.1888, 0.0823], ["O", "4e", 0.246, 0.0223, 0.3639], ["O", "4e", 0.2515, 0.5604, 0.1831], ["O", "4e", 0.3801, 0.0009, 0.1395], ["O", "4e", 0.4091, 0.1849, 0.8626], ["O", "4e", 0.4263, 0.6784, 0.9074]], "relaxed_in": "r²SCAN+U (U = 1.7 eV on Mn and 1 eV on V)", "starting_structure": "a measured one from the Crystallography Open Database"}, "values": {"refractive_index_at_long_wavelengths": 1.97, "electronic_permittivity": 3.87, "refractive_index_at_589_nm": 2.03, "refractive_index_at_589_nm_by_polarisation": {"along a": 2.02, "along c": 2.04, "along b": 2.04}, "birefringence_at_long_wavelengths": 0.004, "birefringence_at_589_nm": 0.015, "abbe_number": 19, "onset_of_direct_absorption_at_1_per_μm_eV": 3.53, "onset_above_band_gap_eV": 0.17, "onset_of_direct_absorption_at_10_per_μm_eV": 3.67, "direct_absorption_at_589_nm_per_μm": 0, "efficiency_of_an_ideal_solar_cell_0.5_μm_thick_by_direct_absorption_percent": 1.2}, "ground_state": {"method": "r²SCAN+U", "program": "dft", "energy_above_hull_meV_per_atom": 0, "magnetic_order": "ferromagnetic", "kind_of_order_is_decided_in_this_method": false}, "notes_on_the_results": {"notes": ["Every transition is moved up by 1.03 eV, which makes the least direct gap 3.42 eV, as in HSE06. The band gap in HSE06 is 3.35 eV, and without a phonon or the flip of a spin nothing is absorbed between the two.", "The transition across r²SCAN+U's least direct gap, at the zone-boundary point k = (0.5, 0, 0), is forbidden or nearly so: its Kane energy 2|p|²/m is under 0.01 eV. The first transition at that point whose mean Kane energy is 1 eV or more lies 1.66 eV higher.", "The polarisations' onsets lie close together: their spread, from where one reaches 1 per μm to where all do, is 0.07 eV.", "Up to 10 eV, the mean ε₂, smoothed by 0.1 eV, has peaks of 1.5 at 3.8 eV, 5.8 at 5.7 eV, 4.4 at 7.2 eV and 4.3 at 8.9 eV.", "The remaining notes are on the crystal's structure and ground state.", "The magnetic order is undecided, since the lowest states are too close to rank with confidence."]}, "run_times": {"this_property": ["HSE06 single point with band energies (56 atoms, 12 k-points, bands at 7 k-points, spin-polarised): 3.2 min on 32 vCPUs (Intel Xeon).", "r²SCAN+U single point with independent-particle optics (56 atoms, 60 k-points, 30-point k-mesh for the optics, 484 bands, k·p interpolation between the k-points, spin-polarised): 3.8 min on 16 vCPUs (AMD EPYC).", "r²SCAN+U single point with independent-particle optics (56 atoms, 60 k-points, 1 k-point for the optics, 158 empty bands, spin-polarised): 2.8 min on 16 vCPUs (AMD EPYC).", "Together these used 3.4 vCPU-hours."]}}